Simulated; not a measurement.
{"formula": "IrPdSi", "space_group": "Pnma", "property": "Mössbauer parameters", "of": {"nucleus": "193Ir"}, "method": {"name": "r²SCAN", "program": "dft", "known_error": "These runs use's own PAW data, which differ from the ground state's."}, "notes": ["Spin–orbit coupling is left out, which can move the gradients at and beside Ir. In our tests it moved some heavy elements' by next to nothing, and Bi's in Bi₂Se₃ by over half."], "values": {"sites": {"Ir": {"isomer_shift_mm_per_s": -0.38, "quadrupole_splitting_mm_per_s": 0.42, "Vzz_1e21_V_per_m2": 2.71, "asymmetry": 0.3, "Vzz_axis": "at 46° to its shortest bond (to Si)"}}}, "structure": {"cell": {"a": 6.117, "b": 3.894, "c": 7.124}, "sites": [["Ir", "4c", 0.1494, 0.25, 0.0684], ["Pd", "4c", 0.0373, 0.25, 0.6669], ["Si", "4c", 0.2646, 0.25, 0.381]], "relaxed_in": "r²SCAN", "starting_structure": "a guess, made by putting other elements into another crystal's structure, and relaxing or resizing it with learned potentials"}, "ground_state": {"method": "r²SCAN", "program": "dft", "energy_above_hull_meV_per_atom": 21, "magnetic_order": "none"}, "notes_on_the_results": {"notes": ["The parameters are for atoms at rest. Velocities are for the γ ray of 73 keV. The splitting has the sign of eQVzz, for the ground level's tabulated quadrupole moment Q of +751 mb (Stone, IAEA, INDC(NDS)-0833, 2021).", "By Löwdin's projections in the DFT code, Ir's d orbitals hold 8.17 electrons, and dxy + dx²−y² − (dxz + dyz)/2 − dz² is −0.04, with z along the axis of Vzz. These counts move charge from anions to cations, so they compare only between sites with like neighbours, and to about 0.03 electron. A positive imbalance makes Vzz more positive, but uneven p orbitals, which aren't counted, often outweigh it.", "The isomer shift is against Ir metal, from the density at the nucleus by a straight line that is fitted to the measured shifts of 7 sites. So few sites make the known error itself unsure, and five of them are complex ions, which we calculated in salts of our own choice."]}, "run_times": {"this_property": ["r²SCAN single point with electric field gradients (12 atoms, 1,120 k-points): 68 s on 4 vCPUs (Intel Xeon).", "r²SCAN single point with electric field gradients on a coarser k-mesh as a check (12 atoms, 540 k-points): 37 s on 4 vCPUs (Intel Xeon).", "r²SCAN single point (12 atoms, 540 k-points): 14 s on 16 vCPUs (AMD EPYC).", "Together these used 11 vCPU-minutes."]}}